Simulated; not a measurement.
{"formula": "Bi4MgO9", "space_group": "P2/c", "property": "band gap under pressure", "method": {"name": "r²SCAN, from cells of slightly less and more volume with the shape and atoms relaxed, at 0 K", "program": "dft", "known_error": "In our tests of r²SCAN on nine mostly stiff crystals without moments, the gap's dE/d ln V was on average 1.0 eV from the measured one and its dE/dP 7 meV per GPa, though a soft crystal's error per GPa can be many times that."}, "notes": ["The slopes leave out spin–orbit coupling, which can change them.", "The remaining notes are on the crystal's structure and ground state.", "The gap in r²SCAN is typically 20 to 30% too narrow, by our tests."], "caution": "Some of these results are doubtful; see the notes after them.", "values": {"gap_slope_with_pressure_meV_per_GPa": 10.2, "gap_slope_with_log_volume_eV": -0.92, "least_direct_gap_slope_with_log_volume_eV": null, "hydrostatic_bulk_modulus_GPa": 89.5}, "structure": {"cell": {"a": 8.258, "b": 5.659, "c": 11.153, "beta": 130.19}, "sites": [["Bi", "4g", 0.2007, 0.1928, 0.0534], ["Bi", "4g", 0.3741, 0.2682, 0.8515], ["Mg", "2e", 0, 0.2687, 0.25], ["O", "2f", 0.5, 0.0618, 0.25], ["O", "4g", 0.1282, 0.1391, 0.6141], ["O", "4g", 0.1875, 0.3842, 0.2022], ["O", "4g", 0.2405, 0.0095, 0.4132], ["O", "4g", 0.2566, 0.4631, 0.9566]], "relaxed_in": "r²SCAN", "starting_structure": "a calculated one from the Materials Project"}, "ground_state": {"method": "r²SCAN", "program": "dft", "energy_above_hull_meV_per_atom": 68, "band_gap_eV": 1.59, "band_gap_with_spin_orbit_eV": 1.59, "magnetic_order": "none"}, "notes_on_the_results": {"notes": ["With 2% less and more volume (steps of 0.02 in ln V), and the shape and atoms relaxed, the pressure changes by +1.91 and −1.67 GPa, which is a bulk modulus of 89.5 GPa. Each 1% of volume changes a by 0.40%, b by 0.31% and c by 0.19%, and the angles too.", "The r²SCAN gap changes by +16 meV when squeezed and by −21 meV when stretched, so dE/d ln V is −0.92 eV and dE/dP is 10.2 meV per GPa.", "The least direct gap changes by +16 meV when squeezed and by −37 meV when stretched. Those make no single slope. The squeezed side alone gives a dE/d ln V of −0.80 eV and the stretched side −1.86, and neither counts as a result.", "A slope of under 1 eV in the volume is within the method's error, so even its sign is unsure."]}, "run_times": {"this_property": ["r²SCAN relaxation in a fixed cell, 9 runs (28 atoms, 100 k-points): from 32 s (4 steps) to 64 s (8 steps) on 16 vCPUs (AMD EPYC), summing to 7.0 min.", "r²SCAN single point with band energies, 3 runs (28 atoms, 24 k-points): from 10 s (bands at 34 k-points) to 17 s (bands at 36 k-points) on 16 vCPUs (AMD EPYC), summing to 39 s.", "Together these used 2.1 vCPU-hours."]}}